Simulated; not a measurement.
{"step": "N• + H₂ → N–H + H", "site": "a dangling bond on N, backed by two Si", "place": "5.5 Å into the amorphous Si₃N₄ from interface 1, the Ga face, (0001), of GaN under Si₃N₄", "stack": "Si₃N₄ on the polar faces of GaN", "series": ["the step X• + H₂ → X–H + H (X is the site's own atom), at the dangling bonds in a stack of Si₃N₄ on the polar faces of GaN", "X• + H₂ → X–H + H (X is the site's own atom), at the dangling bond that H182 leaves in a stack of Si₃N₄ on the polar faces of Al₀.₂₅Ga₀.₇₅N, and in stacks of the same bonding, by the channel's share of Al"], "model": "The clean cell has 292 atoms and is 11.5 × 11.5 Å in the plane. It repeats 12 Å of GaN and 11 Å of amorphous Si₃N₄, with no vacuum. In the plane the GaN has r²SCAN's lattice constant (a = 3.184 Å). The film is one small network of about 3.0 g/cm³, which stands in for the glass. 10% of its atoms are H, which its band edges and permittivity leave out. Interface 1 has 13 Ga–N bonds to the film. Interface 2 has seven N–Si bonds to the film, with three threefold N atoms left unbonded to it. Both faces' bonding was chosen by counting electrons, to fill every bond and to offset the crystal's polarisation. In r²SCAN the highest filled level, which lies mostly on N in the film, is 0.4 eV over the channel's valence edge. The cell has one twofold N atom, five fourfold N atoms and one fivefold Si atom. The cell is one of 48 networks that were annealed by switching bonds under a model of springs, with 21 H atoms on chosen sorts of site. The learned potential PET-MAD relaxed the lowest, and r²SCAN chose among eight for a low energy, a clean gap, a small field in the channel and a usual density. The cell was aged until 47 anneals and pushes with PET-MAD proposed nothing that r²SCAN put 0.01 eV lower. r²SCAN then relaxed its atoms and its period. A real interface has many local structures, and this is only one.", "method": "Plane-wave PAW DFT in our DFT code, with waves that fade out about a cutoff of 510 eV and end at 561, the one k-point (¼, ¼, ¼) and 0.01 eV of Gaussian smearing. A model of springs sketched routes for this step, with its possible partners and the sides from which they meet. A learned potential followed those, and proposed 2 routes. The meta-GGA r²SCAN took a single point at each one's top, and relaxed the ends of each, with all atoms free in a fixed lattice. It ran a climbing-image nudged elastic band of five inner images on 1 of them. The screened hybrid HSE06 then relaxed that route's ends and band again. The values in the double range-separated hybrid HISS and the long-range corrected hybrid LC-ωPBE are single points on HSE06's structures. The values in r²SCAN+rVV10 and the GGA RPBE are single points on r²SCAN's structures. The periodic images of each stage's fitted dipole are removed by this study's own model of layered dielectrics. Every functional's start, top and end were solved with a search for lower electronic states. This is one step at one site of one model, and another mechanism can be lower. The energies have no vibrations, tunnelling or temperature.", "known_errors": "Against 10 measured activation energies of H₂'s reaction with dangling bonds and of the H's loss, with zero-point terms, HSE06 was 0.35 eV off on average (16% of their size). That missed our marks, but beat predicting no change between like cases. The others' mean misses were: HISS 0.36 eV (17%), r²SCAN 0.39 eV (18%). At the Si and Ge of a channel, its barriers counted from H₂ in the gas were on average 0.33 eV too low (21%), and its energies to free an H atom 0.48 eV too high (18%). Some of the measured barriers count from H₂ dissolved in the oxide, which could move that first error by 0.1 eV (6%) either way. Those are all in Si, SiGe, SiC or SiO₂, and no other material's, passivant's or step's energy was checked. In 162 cases drawn at random, a wider search from another seed found a top over 0.1 eV lower in r²SCAN for 11, by up to 1.05 eV (65% of its barrier). In 124 cases, VASP's r²SCAN barrier on the same structures differed by 0.01 eV on average (0.9%). A site alone was relaxed once from the clean stack's structure, with no search for lower forms. ", "notes": ["In HSE06 the program warned that an end may lie above its minimum, which would make the barrier from it too low.", "In HSE06 the path from the start has to climb at least 0.53 eV out of a well past the top, which is more than its barrier. So no rate is given that way.", "In HSE06 the path passes a well of at least 0.53 eV, so it is more than one step, and only one of its tops was climbed.", "In HSE06 the path dips at least 0.47 eV under its end on that side of the top, so the barrier from that dip is higher.", "In r²SCAN the H that is given off ends bonded to Si205, and not as a free atom.", "In r²SCAN the start lies under 0.03 eV below the top, and so is hardly a minimum."], "conventions": "The reaction energy is the end's less the start's. Each is this route's own local minimum, with the reactants or the products side by side, and their lowest form can lie well under it. Atoms keep their numbers in the clean stack, but for added ones and the site's own H, which follow those, and z runs across the layers. Each near atom is given in one periodic image, so a bond may cross the cell's edge. An IAO charge is an atom's charge in our DFT code's intrinsic atomic orbitals.", "bonds_in_HSE06": {"broken": ["H293–H294"], "formed": ["N181–H293"]}, "barrier_eV": {"HSE06": 0.06, "HISS": 0.11, "LC-ωPBE": 0.1, "r²SCAN": 0.03, "r²SCAN+rVV10": 0.03, "RPBE": 0.0}, "reverse_barrier_eV": {"HSE06": 1.16, "HISS": 1.16, "LC-ωPBE": 1.25, "r²SCAN": 1.07, "r²SCAN+rVV10": 1.08, "RPBE": 1.02}, "reaction_energy_eV": {"HSE06": -1.1, "HISS": -1.06, "LC-ωPBE": -1.15, "r²SCAN": -1.04, "r²SCAN+rVV10": -1.05, "RPBE": -1.02}, "eV over the neutral dangling bond alone and H₂ in the gas": {"start": {"HSE06": 1.11, "HISS": 1.08, "LC-ωPBE": 1.1, "r²SCAN": 1.1, "r²SCAN+rVV10": 0.98, "RPBE": 1.47}, "top": {"HSE06": 1.17, "HISS": 1.18, "LC-ωPBE": 1.2, "r²SCAN": 1.13, "r²SCAN+rVV10": 1.01, "RPBE": 1.48}, "end": {"HSE06": 0.01, "HISS": 0.02, "LC-ωPBE": -0.05, "r²SCAN": 0.06, "r²SCAN+rVV10": -0.06, "RPBE": 0.45}}, "eV over the neutral passivated site alone and a free H atom": {"start": {"HSE06": 1.34, "HISS": 1.45, "LC-ωPBE": 1.56, "r²SCAN": 1.07, "r²SCAN+rVV10": 1.0, "RPBE": 1.22}, "top": {"HSE06": 1.4, "HISS": 1.56, "LC-ωPBE": 1.66, "r²SCAN": 1.1, "r²SCAN+rVV10": 1.03, "RPBE": 1.23}, "end": {"HSE06": 0.24, "HISS": 0.39, "LC-ωPBE": 0.41, "r²SCAN": 0.03, "r²SCAN+rVV10": -0.04, "RPBE": 0.2}}, "reaction_energy_between_the_separated_parts_eV": {"HSE06": -0.23, "HISS": -0.37, "LC-ωPBE": -0.46, "r²SCAN": 0.03, "r²SCAN+rVV10": -0.02, "RPBE": 0.25}, "agreement_of_the_functionals": {"spread_of_the_barrier": "0.11 eV, or 183% of HSE06's barrier", "all_give_the_reaction_energy_one_sign": true}, "paths": {"HSE06": {"distance_along_it_angstrom": [0.0, 0.39, 1.15, 1.77, 2.35, 3.38, 4.22], "uncorrected_energy_eV": [0.0, 0.06, -0.96, -1.01, -1.57, -1.04, -1.1], "lengths_angstrom": {"N181–H293": [1.94, 1.52, 1.01, 1.01, 1.01, 1.01, 1.02], "H293–H294": [0.76, 0.8, 1.7, 2.21, 2.49, 2.01, 1.85]}}, "r²SCAN": {"distance_along_it_angstrom": [0.0, 0.35, 0.76, 1.16, 1.59, 2.0, 2.45], "uncorrected_energy_eV": [0.0, 0.03, -0.51, -0.82, -0.94, -0.99, -1.04], "lengths_angstrom": {"N181–H293": [1.91, 1.56, 1.06, 1.01, 1.01, 1.01, 1.03], "H293–H294": [0.76, 0.79, 1.17, 1.58, 1.92, 1.95, 1.88]}}}, "hydrogen's_vibrations_in_r²SCAN": {"moving_atoms_with_all_others_held": ["H293", "H294"], "harmonic_modes_per_cm": {"start": [597, 608, 773, 801, 858, 4064], "top": ["402i", 594, 807, 837, 1000, 3298], "end": [646, 775, 810, 1022, 1250, 3126], "H₂ in the gas": [4437]}, "zero_point_energy_to_add_eV": {"barrier": {"H": -0.072, "D": -0.051}, "top_over_H₂_in_the_gas": {"H": 0.13, "D": 0.09}, "reverse_barrier": {"H": -0.068, "D": -0.048}, "reaction_energy": {"H": -0.004, "D": -0.003}}}, "rates": {"about": "Estimates as (kT/h) exp(−barrier/kT), with any zero-point term above, and with no entropy or tunnelling. They are for atoms that already lie as at that end, so the supply of a reactant isn't in them. A barrier under 0.15 eV has none, nor has a path with no top between its ends, or an end that is held or that lies over a dip. The isotope ratio is from the harmonic partition functions of the modes above. An error of 0.1 eV is a factor of 18 at 125 °C, and of 6 at 400 °C.", "reverse at 125 °C": {"log10_per_second": {"r²SCAN": 0.2, "r²SCAN+rVV10": 0.1, "RPBE": 0.9}, "spread_in_decades": 0.8, "rate_over_that_with_D_for_every_moving_H": 1.8}, "reverse at 400 °C": {"log10_per_second": {"r²SCAN": 5.6, "r²SCAN+rVV10": 5.6, "RPBE": 6.0}, "spread_in_decades": 0.4, "rate_over_that_with_D_for_every_moving_H": 1.5}}, "electrons_in_HSE06": {"gap of GaN, eV": 3.21, "start": {"iao_charges": {"H293": 0.03, "H294": 0.03, "N181": -0.91}, "hirshfeld_spins": {"N181": 0.56, "N281": 0.2}, "localised orbitals over the valence edge of GaN": [{"eV": 2.61, "spin": "down", "filling": 0.0, "largest_shares": {"N181": 0.5, "N281": 0.19}}]}, "top": {"iao_charges": {"H293": 0.09, "H294": -0.02, "N181": -0.91}, "hirshfeld_spins": {"N181": 0.49, "N281": 0.13, "H294": 0.09}, "localised orbitals over the valence edge of GaN": [{"eV": 2.29, "spin": "down", "filling": 0.0, "largest_shares": {"N181": 0.41, "N281": 0.13, "H294": 0.12, "H293": 0.07}}]}, "end": {"iao_charges": {"H293": 0.3, "H294": -0.01, "N181": -0.95}, "hirshfeld_spins": {"H294": 0.3, "N181": 0.17, "Si205": 0.14, "N285": 0.08}, "localised orbitals over the valence edge of GaN": [{"eV": 0.66, "spin": "up", "filling": 1.0, "largest_shares": {"H294": 0.27, "N181": 0.18, "N285": 0.1, "N267": 0.06}}, {"eV": 3.04, "spin": "down", "filling": 0.0, "largest_shares": {"H294": 0.39, "N181": 0.13, "N285": 0.08, "Si205": 0.07}}]}}, "ends_in_HSE06": {"start": [{"atom": "H293", "bonds_angstrom": {"H294": 0.758}}, {"atom": "H294", "bonds_angstrom": {"H293": 0.758}}, {"atom": "N181", "bonds_angstrom": {"Si232": 1.681, "Si203": 1.692}, "bond_angles_degrees": [142.6]}], "end": [{"atom": "H293", "bonds_angstrom": {"N181": 1.025}}, {"atom": "H294", "bonds_angstrom": {}}, {"atom": "N181", "bonds_angstrom": {"H293": 1.025, "Si232": 1.75, "Si203": 1.75}, "bond_angles_degrees": [109.5, 111.0, 126.4]}]}, "near_atoms_in_HSE06_angstrom": {"start": {"H294": [0.09, -0.03, 0.0], "H293": [-0.6, 0.19, -0.24], "Si205": [-0.44, -1.79, -0.99], "N268": [1.59, 0.43, 1.39], "N267": [1.31, -1.41, -1.1], "N181": [-0.84, 2.04, -0.77], "N265": [-0.84, -2.14, 0.75], "N292": [-1.25, 0.83, 1.94], "Si216": [-1.24, -0.9, 1.98], "Si220": [0.38, 1.23, 2.23], "N285": [-1.72, -1.06, -1.76], "Si217": [2.34, -0.12, -1.68], "Si203": [-0.38, 1.64, -2.35], "N250": [0.42, 2.78, 1.52], "Si232": [-0.74, 3.26, 0.38], "Si197": [-3.34, -0.8, -1.31], "N277": [-3.53, 0.78, -0.6], "N291": [-1.86, 1.25, -3.11], "N281": [-0.09, 3.25, -2.69], "Si191": [1.1, 3.82, -1.55], "N258": [-2.1, 3.54, 1.41], "Si194": [-3.47, 1.29, -2.3], "N283": [0.11, 4.55, -0.34]}, "top, those over 0.1 Å from the start": {"H293": [-0.56, 0.52, -0.23], "N181": [-0.77, 1.94, -0.74]}, "end, those over 0.1 Å from the start": {"H294": [-0.32, 0.12, -0.31], "H293": [-1.73, 1.31, -0.47], "Si205": [-0.41, -1.65, -0.92], "N181": [-0.83, 1.77, -0.63]}}, "run_times": ["r²SCAN relaxation in our DFT code (292 atoms): 60 s on 16 vCPUs (AMD EPYC).", "r²SCAN single point with a search for lower states in our DFT code, 5 runs (291 to 293 atoms): 124 to 890 s each on 16 vCPUs (AMD EPYC, AMD EPYC 9755, Intel Xeon).", "sketches of the reaction's routes from a model of springs: 2 s on 2 vCPUs (AMD EPYC).", "searches for saddles and their ends with a learned potential, and not DFT (293 atoms): 28 s on one shared H100.", "r²SCAN single point in our DFT code, 2 runs (293 atoms): 167 to 234 s each on 16 vCPUs (Intel Xeon).", "r²SCAN relaxation of a reaction's end in our DFT code, 5 runs (291 to 293 atoms): 192 to 471 s each on 16 vCPUs (AMD EPYC, Intel Xeon).", "r²SCAN elastic band in our DFT code (293 atoms): 2,757 s on 32 vCPUs (AMD EPYC 9755).", "HSE06 relaxation in our DFT code (292 atoms): 520 s on 16 vCPUs (AMD EPYC).", "HSE06 single point with a search for lower states in our DFT code, 4 runs (292 to 293 atoms): 599 to 1,545 s each on 32 vCPUs (AMD EPYC, Intel Xeon).", "HSE06 relaxation of a reaction's end in our DFT code, 3 runs (291 to 293 atoms): 657 to 1,068 s each on 32 vCPUs (AMD EPYC, AMD EPYC 9755, Intel Xeon).", "HSE06 elastic band in our DFT code (293 atoms): 9,662 s on 32 vCPUs (AMD EPYC).", "HSE06 single point with a search for lower states in our DFT code (291 atoms): 42 s on one H100.", "HISS single point with a search for lower states in our DFT code, 5 runs (291 to 293 atoms): 620 to 2,250 s each on 32 vCPUs (AMD EPYC, AMD EPYC 9755, Intel Xeon).", "RPBE single point with a search for lower states in our DFT code, 5 runs (291 to 293 atoms): 113 to 535 s each on 16 vCPUs (AMD EPYC, AMD EPYC 9755, Intel Xeon).", "r²SCAN+rVV10 single point with a search for lower states in our DFT code, 5 runs (291 to 293 atoms): 159 to 623 s each on 16 vCPUs (AMD EPYC, AMD EPYC 9755, Intel Xeon).", "LC-ωPBE single point with a search for lower states in our DFT code, 4 runs (291 to 293 atoms): 4,250 to 5,637 s each on 32 vCPUs (AMD EPYC 9755, Intel Xeon).", "LC-ωPBE single point with a search for lower states in our DFT code (292 atoms): 79 s on one H200.", "r²SCAN displacements of hydrogen in our DFT code, 3 runs (293 atoms): 661 to 1,136 s each on 16 vCPUs (AMD EPYC, Intel Xeon)."]}